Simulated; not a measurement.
{"formula": "Cu2V2O7", "space_group": "C2/c", "property": "infrared spectrum", "method": {"name": "PBEsol+U (U = 7 eV on Cu and 2.4 eV on V), from the harmonic vibrations at Γ and the Born charges", "program": "dft", "known_error": "In our tests of r²SCAN on 200 measured infrared and Raman lines of 41 crystals, half of the frequencies were within 1.6% and nine in ten within 7%, soft ones worst, but no intensity was compared with a measurement; none of those tests was in PBEsol+U."}, "notes": ["By symmetry, the optical modes are 16Ag + 17Bg, seen in Raman spectra alone; and 15Au + 15Bu, seen in infrared spectra alone.", "The lines are at their harmonic, transverse frequencies. Stability away from Γ wasn't calculated. Only some are described one by one, mostly the strongest. Intensities are areas, averaged over directions and for a mole of the formula as it's written. A relative one has the largest as 100, and is null where symmetry forbids the line. Brackets give the direction of the field that is absorbed. Only the main shares of the kinetic energy are given. A line with no motion named may still stretch bonds.", "The remaining notes are on the crystal's structure and ground state.", "r²SCAN can choose the wrong magnetic order, or give one to a crystal that really has none."], "caution": "Some of these results are doubtful; see the notes after them.", "values": {"infrared_active_lines": 30, "strongest_line_cm-1": 755, "its_intensity_km_per_mol": 3519, "total_intensity_km_per_mol": 11223, "highest_polar_longitudinal_frequency_cm-1": 1005, "lines": [{"frequency_cm-1": 63, "symmetry": "Au (∥ b)", "relative_intensity": 0, "raman_active": false, "kinetic_energy": "O 79%, V 15%", "motion": "bends V₂O₇ groups"}, {"frequency_cm-1": 347, "symmetry": "Bu (⊥ b)", "relative_intensity": 5, "raman_active": false, "kinetic_energy": "O 45%, V 30%, Cu 25%"}, {"frequency_cm-1": 500, "symmetry": "Au (∥ b)", "relative_intensity": 7, "raman_active": false, "kinetic_energy": "O 92%", "motion": "bends V₂O₇ groups"}, {"frequency_cm-1": 671, "symmetry": "Bu (⊥ b)", "relative_intensity": 87, "raman_active": false, "kinetic_energy": "O 75%, V 25%", "motion": "stretches V–O"}, {"frequency_cm-1": 727, "symmetry": "Au (∥ b)", "relative_intensity": 4, "raman_active": false, "kinetic_energy": "O 67%, V 32%", "motion": "stretches V–O antisymmetrically"}, {"frequency_cm-1": 755, "symmetry": "Bu (⊥ b)", "relative_intensity": 100, "raman_active": false, "kinetic_energy": "O 68%, V 32%", "motion": "stretches V–O antisymmetrically"}, {"frequency_cm-1": 835, "symmetry": "Au (∥ b)", "relative_intensity": 45, "raman_active": false, "kinetic_energy": "O 74%, V 25%", "motion": "stretches V–O"}, {"frequency_cm-1": 940, "symmetry": "Au (∥ b)", "relative_intensity": 31, "raman_active": false, "kinetic_energy": "O 84%, V 16%", "motion": "stretches V–O"}, {"frequency_cm-1": 951, "symmetry": "Bu (⊥ b)", "relative_intensity": 13, "raman_active": false, "kinetic_energy": "O 83%, V 17%", "motion": "stretches V–O"}, {"frequency_cm-1": 975, "symmetry": "Bg", "relative_intensity": null, "raman_active": true, "kinetic_energy": "O 81%, V 19%", "motion": "stretches V–O"}], "all_absorbing_lines_cm-1": [63, 80, 88, 110, 147, 178, 195, 204, 213, 235, 245, 267, 288, 291, 315, 342, 347, 363, 410, 415, 490, 500, 562, 671, 727, 755, 835, 839, 940, 951], "their_relative_intensities": [0, 2, 0, 0, 3, 1, 0, 2, 0, 0, 0, 1, 4, 1, 2, 0, 5, 2, 2, 3, 0, 7, 1, 87, 4, 100, 45, 1, 31, 13]}, "structure": {"cell": {"a": 7.75, "b": 7.951, "c": 10.087, "beta": 109.85}, "sites": [["Cu", "8f", 0.1888, 0.0714, 0.4856], ["V", "8f", 0.2211, 0.2799, 0.7861], ["O", "4e", 0, 0.6304, 0.25], ["O", "8f", 0.1236, 0.0899, 0.1026], ["O", "8f", 0.2261, 0.0955, 0.8633], ["O", "8f", 0.2396, 0.2511, 0.3731]], "relaxed_in": "r²SCAN", "starting_structure": "a measured one from the Crystallography Open Database"}, "ground_state": {"method": "r²SCAN", "program": "dft", "energy_above_hull_meV_per_atom": 0, "magnetic_order": "antiferromagnetic"}, "notes_on_the_results": {"notes": ["Perturbation theory here doesn't take r²SCAN with spin, so the crystal was relaxed again in PBEsol+U, with a U of 7 eV on Cu and 2.4 eV on V. These results are for that crystal, and the structure that is given is the one from which it began. The new cell is 1.2% larger, and its gap on the k-mesh is 1.83 eV.", "The second strongest line, at 671 cm⁻¹, is 87% as strong as the strongest, so a small error could make them change places.", "The Born charges, as means over directions and each element's atoms, are 2.47 for Cu, 4.38 for V and −1.96 for O.", "The remaining notes are on the crystal's structure and ground state.", "Without a U, the gap in r²SCAN of a compound with moments on an open d shell can be several times too narrow."]}, "run_times": {"this_property": ["PBEsol+U single point, 4 runs (22 atoms, spin-polarised): from 23 s (24 k-points, light settings) to 61 s (30 k-points) on 4 vCPUs (AMD EPYC), summing to 2.8 min.", "PBEsol+U single point (22 atoms, 144 k-points, spin-polarised): 73 s on 16 vCPUs (AMD EPYC).", "PBEsol+U search for the lowest filling of the orbitals, 2 runs (22 atoms, 9 k-points, spin-polarised, light settings): 14 to 45 s each on 4 vCPUs (AMD EPYC).", "PBEsol+U relaxation (22 atoms, 30 k-points, spin-polarised, 8 steps): 59 s on 16 vCPUs (AMD EPYC).", "PBEsol+U single point with band energies, 3 runs (22 atoms, 144 k-points, spin-polarised): from 33 s (bands at 10 k-points) to 1.8 min (bands at 79 k-points) on 16 vCPUs, summing to 3.0 min.", "PBEsol+U DFPT Γ-point phonons, permittivity and Born charges with their ground state (22 atoms, 48 k-points, 360-point k-mesh for the field's response in a reduced basis, spin-polarised): 17 min on 32 vCPUs (AMD EPYC).", "Together these used 11 vCPU-hours."]}}